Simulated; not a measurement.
{"formula": "FeSO4·H2O", "space_group": "C2/c", "property": "a first look at the mean thermal expansion and, from orthorhombic up, each axis's", "method": {"name": "quasi-harmonic phonons in a learned potential, starting from the crystal as relaxed in r²SCAN+U (U = 2.5 eV on Fe)", "program": "the learned potential PET-OMat", "settings": {"potential": "PET-OMat"}, "run_in": "PET-OMat", "by_quantity": ["bulk modulus: PET-OMat, Reuss's bound at 300 K, on a structure that the potential relaxed and DFT didn't", "Grüneisen parameter: PET-OMat, quasi-harmonic to first order, on a structure that the potential relaxed and DFT didn't, at 300 K", "heat capacity: PET-OMat, quasi-harmonic to first order, at constant pressure, on a structure that the potential relaxed and DFT didn't, at 300 K", "linear thermal expansion: PET-OMat, quasi-harmonic to first order, on a structure that the potential relaxed and DFT didn't, at 300 K; a mean over directions", "mean linear thermal expansion: PET-OMat, quasi-harmonic to first order, on a structure that the potential relaxed and DFT didn't; a mean over directions"], "in_general": "The potential, not DFT, relaxes the crystal, whose phonons are calculated with it pulled and pushed. Grüneisen's relation gives the expansion, at the volume of 0 K. A potential's phonons can change erratically with strain. Which axis expands most is often wrong. The potential gives the forces and stresses. Our own scripts relax the crystal and take its compliance and force constants by finite differences, phonopy interpolates those, and the scripts sum over the modes.", "caveats": ["This first-order formula was chosen here over the full quasi-harmonic one because it matched measured expansions better, and this crystal may have been among those compared."]}, "structure": {"cell": {"a": 6.983, "b": 7.675, "c": 7.635, "beta": 116.04}, "sites": [["Fe", "4c", 0.25, 0.25, 0], ["H", "8f", 0.0859, 0.033, 0.7073], ["S", "4e", 0, 0.4097, 0.25], ["O", "4e", 0, 0.8923, 0.25], ["O", "8f", 0.0158, 0.3014, 0.0986], ["O", "8f", 0.1925, 0.4759, 0.8383]], "relaxed_in": "r²SCAN+U (U = 2.5 eV on Fe)", "starting_structure": "a measured one from the Crystallography Open Database"}, "values": {"mean_linear_thermal_expansion_at_300_K_by_a_learned_potential_in_10⁻⁶/K": 11.1, "mean_linear_thermal_expansion_from_300_to_1000_K_by_a_learned_potential_in_10⁻⁶/K": 13.0, "mean_Grüneisen_parameter_at_300_K_by_a_learned_potential": 0.61, "thermal_pressure_coefficient_at_300_K_by_a_learned_potential_in_MPa/K": 1.37, "Reuss_bulk_modulus_at_300_K_by_a_learned_potential_in_GPa": "39.7 (and 43.0 at 0 K without vibrations)", "heat_capacity_at_constant_pressure_at_300_K_by_a_learned_potential_in_J/(K·mol_of_atoms)": 14.7, "thermal_expansion_along_a_at_300_K_by_a_learned_potential_in_10⁻⁶/K": null, "thermal_expansion_along_b_at_300_K_by_a_learned_potential_in_10⁻⁶/K": null, "thermal_expansion_along_c_at_300_K_by_a_learned_potential_in_10⁻⁶/K": null}, "notes_on_the_results": {"notes": ["Thermal expansion, quasi-harmonic to first order, in the learned potential PET-OMat, which learned PBE. The potential itself relaxed the crystal, to 10.75 Å³ per atom, and every value here is for that structure, which DFT didn't relax. The phonons are on a dense mesh, with the crystal pulled and pushed a little. This tool gives the axes only where the symmetry is clearly orthorhombic or higher. It leaves out electrons, spins, defects, melting and other changes of phase, and any anharmonicity beyond the modes' shift with strain. PET-OMat learned the oxides and fluorides of Fe with a Hubbard U. PET-OMat takes no spins as input, and learned mostly from parallel ones.", "At 300 K the mean linear coefficient is 11.1 × 10⁻⁶/K. The mean coefficient is 4.0 at 100 K, 9.0 at 200 K, 12.1 at 400 K, 12.8 at 500 K, 13.3 at 700 K, 13.6 at 1000 K and 13.7 at 1300 K, and averages 13.0 from 300 to 1000 K. The modes and the stiffness are kept as at 0 K, so a real crystal's coefficient usually rises further when hot.", "At 300 K the coefficient is the mean Grüneisen parameter, 0.61, times the heat capacity, 2.25 J/(K cm³), over three times the bulk modulus, 41.2 GPa by Reuss's bound, all at the volume that zero-point motion gives at 0 K. The first two multiply to the thermal pressure coefficient, by which the pressure rises at fixed volume: 1.37 MPa/K.", "The lowest third of the modes, at 153 cm⁻¹ on average and with 62% of their kinetic energy on O, have a Grüneisen parameter of 0.47, and add 4.6 × 10⁻⁶/K to the mean coefficient. For the middle third (463 cm⁻¹, 72% on O) those are 0.87 and 6.0, and for the highest (1548 cm⁻¹, 53% on H) 0.28 and 0.4.", "Modes with a negative Grüneisen parameter, which stiffen as the crystal swells, take 3.0 × 10⁻⁶/K from the mean coefficient, which is 21% of what the rest adds. They lie at 106 cm⁻¹ on average, with 67% of their kinetic energy on O.", "Zero-point motion changes the static crystal's volume by +0.62%, and warming to 300 K by a further +0.54%. That takes the bulk modulus from the static crystal's 43.0 GPa to 39.7. The heat capacity at 300 K is 14.6 J/(K·mol of atoms) at constant volume, and 14.7 at constant pressure."]}, "run_times": {"this_calculation": ["The learned potential PET-OMat, relaxation (18 atoms): 10 s on 4 vCPUs (AMD EPYC).", "The learned potential PET-OMat, relaxation, and quasi-harmonic phonons in supercells (18-atom unit cell): 65 s on 4 vCPUs (AMD EPYC).", "Together these used 5.0 vCPU-minutes."]}}